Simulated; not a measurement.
{"formula": "Ba2HgS5", "space_group": "Pnma", "property": "relaxed structure and ground state", "method": {"name": "B3LYP", "program": "dft", "in_general": "The crystal is relaxed with density functional theory in a plane-wave PAW code, using B3LYP, a hybrid functional that was fitted to molecules, with a fifth of exact exchange, with spin. DFT starts from a learned potential's guess (PET-MAD or PET-OMat) where that lies near the starting structure, and from the starting structure too where the guess goes far. A few collinear magnetic orders are tried wherever a moment survives, and the relaxation keeps the starting symmetry unless such an order lowers it. All this is at 0 K, for perfectly ordered crystals, without zero-point energy, spin–orbit coupling, a Hubbard U or long-range dispersion forces. Here r²SCAN relaxes each crystal first and searches its magnetic orders. B3LYP then relaxes it again on a coarser k-mesh, and its energy is corrected to the usual mesh by the change that r²SCAN shows between the two. In HSE06, where we tested it, that leaves an error of about 2 meV per atom in an insulator, and up to 20 in a metal. Where both functionals give a crystal no moments and a gap of over 0.15 eV, and r²SCAN shows that the coarser mesh displaces its structure, that is corrected in the same way."}, "structure": {"cell": {"a": 12.382, "b": 8.982, "c": 8.631}, "sites": [["Ba", "8d", 0.1909, 0.0057, 0.1438], ["Hg", "4c", 0.4912, 0.25, 0.9871], ["S", "4c", 0.1759, 0.25, 0.4437], ["S", "4c", 0.3069, 0.25, 0.9087], ["S", "4c", 0.4728, 0.25, 0.4336], ["S", "8d", 0.0672, 0.5565, 0.811]], "relaxed_in": "B3LYP", "starting_structure": "a measured one from the Crystallography Open Database", "before_relaxation": {"space_group": "Pnma", "cell": {"a": 12.19, "b": 8.677, "c": 8.371}, "sites": [["Ba", "8d", 0.1895, 0.0067, 0.1435], ["Hg", "4c", 0.491, 0.25, 0.9878], ["S", "4c", 0.177, 0.25, 0.4436], ["S", "4c", 0.3062, 0.25, 0.9091], ["S", "4c", 0.4736, 0.25, 0.4327], ["S", "8d", 0.0674, 0.5513, 0.8046]]}}, "values": {"volume_Å3_per_atom": 30.0, "density_g_per_cm3": 4.4, "formation_energy_eV_per_atom": -1.309, "band_gap_eV": 3.03, "least_direct_gap_eV": 3.03, "magnetic_order": "none"}, "measured": ["Measured at an unlisted temperature: a = 12.190 Å, b = 8.677 Å and c = 8.371 Å (Islam et al., Inorganic Chemistry, 2014; COD 4338118). The relaxed volume is 8.4% larger. In the measured cell, the relaxed fractional coordinates put every atom within 0.07 Å of its measured place."], "notes_on_the_results": {"notes": ["Relaxed Ba₂HgS₅: space group Pnma, 32 atoms in the primitive cell, 30.00 Å³ per atom, 4.40 g/cm³", "Neighbours: Ba has 9 S at 3.24 to 3.56 Å. Hg has 2 S at 2.36 and 2.38 Å (178° apart) [2 more S at 3.37 Å]. S1 has 1 Hg at 2.36 Å and 4 Ba (2 at 3.31 and 2 at 3.40 Å). S2 has 1 Hg at 2.38 Å and 4 Ba (2 at 3.24 and 2 at 3.32 Å). S3 has 2 S at 2.09 Å (112° apart) and 4 Ba (2 at 3.54 and 2 at 3.56 Å). S4 has 1 S at 2.09 Å and 3 Ba (1 at 3.25, 1 at 3.30 and 1 at 3.36 Å).", "Formation energy: −1.309 eV per atom, from bcc Ba (space group Im-3m), solid Hg (space group R-3m) and orthorhombic S₈ (space group Fddd).", "Magnetism: no moments.", "r²SCAN had relaxed the crystal to 28.10 Å³ per atom.", "Band gap (B3LYP): 3.03 eV, direct, at a point near k = (0, 0, 0.42). On this structure r²SCAN's gap is 1.89 eV, and direct. Here k is in the reciprocal axes of the conventional cell."]}, "run_times": {"this_calculation": ["The learned potential PET-MAD, first guess at the structure, which DFT may not use (32 atoms): 11 s on 4 vCPUs (AMD EPYC).", "r²SCAN single point, 3 runs (32 atoms): from 11 s (54 k-points) to 15 s (18 k-points, spin-polarised) on 16 vCPUs (AMD EPYC), summing to 38 s.", "r²SCAN single point (32 atoms, 8 k-points): 25 s on 4 vCPUs (Intel Xeon).", "r²SCAN relaxation (32 atoms, 18 k-points, 6 steps): 34 s on 16 vCPUs (Intel Xeon).", "B3LYP relaxation (32 atoms, 8 k-points, 7 steps): 77 s on 32 vCPUs (AMD EPYC).", "r²SCAN single point with band energies, 3 runs (32 atoms, 18 k-points): from 9 s (bands at 4 k-points) to 26 s (bands at 48 k-points) on 16 vCPUs (AMD EPYC), summing to 44 s.", "B3LYP single point with band energies (32 atoms, 8 k-points, bands at 1 k-point): 80 s on 32 vCPUs (AMD EPYC).", "Together these used 2.0 vCPU-hours."]}}